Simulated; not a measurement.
{"formula": "CaSc2Te4", "space_group": "Cmcm", "property": "orbital make-up of the electronic states", "method": {"name": "r²SCAN+rVV10, with Löwdin's projections of the states", "program": "our DFT code", "known_error": "In our tests on 61 crystals, our DFT code and VASP agreed within 0.05 eV on a centre and 1 point on a share nine times in ten, but another choice of orbitals often changes a share by 10 to 60% of itself, and typically moves a centre by 0.1 eV, or by 0.3 for an early metal's d and 0.7 for a metal's p."}, "notes": ["Our DFT code projects the states on free atoms' orbitals, made orthogonal by Löwdin's method, and our own script averages over energy, so counts and shares are approximate.", "A shell's centre is the mean energy of the middle 80% of its filled states, over all its element's atoms, and its marks are the means around their 10% and 90% points. Its count includes its share of the bonds, so a formally empty shell has one too.", "Energies are from the valence-band top, and states are counted down to −17 eV. A shell may have gaps between its marks, so its centre is a mean and needn't be a level. Weight in a distant band can pull a mark far out, and the centre too.", "The shares of the highest filled and the lowest empty state are means over any states that are degenerate with them. Those within 0.3 eV can differ, since a flatter band nearby can outweigh that state.", "The rest of the states lies in shells that aren't named, such as most elements' outer s, or in no orbital, as between the atoms. Most metals' empty p shells aren't projected on, so their neighbours' counts and shares take in part of that weight.", "The empty d shell of Ca is projected on for the shares, and not for the counts.", "The d shells of Ca and Sc are wide enough to take in part of the neighbours' states, so their weight in the filled states can be too high.", "These states are calculated without spin–orbit coupling, which would split Te 5p, and could mix or swap the make-up of the band edges.", "The remaining notes are on the crystal's structure and ground state.", "With spin–orbit coupling a gap in r²SCAN+rVV10 is usually too narrow, so it needn't be nearer the real one than the gap without."], "caution": "The crystal's structure or ground state is in some doubt; see the notes after the results.", "values": {"filled_shells": {"Sc 3d": {"electrons_per_atom": 1.7, "centre_eV": -2.61, "lower_mark_eV": null, "upper_mark_eV": -1.3}, "Te 5s": {"electrons_per_atom": 1.8, "centre_eV": -10.98, "lower_mark_eV": -11.6, "upper_mark_eV": -10.0}, "Te 5p": {"electrons_per_atom": 4.9, "centre_eV": -2.56, "lower_mark_eV": -4.2, "upper_mark_eV": -1.1}}, "shares_within_0.3_eV_of_the_valence_band_top_percent": {"Te 5p": 89, "Sc 3d": 7, "Ca 3d": 1, "Te 5s": 1, "the rest": 2}, "shares_within_0.3_eV_of_the_conduction_band_bottom_percent": {"Sc 3d": 79, "Te 5p": 8, "Ca 3d": 6, "Te 5s": 1, "the rest": 6}, "shares_of_the_highest_filled_state_percent": {"Te 5p": 94, "Sc 3d": 2, "Ca 3d": 2, "the rest": 2}, "shares_of_the_lowest_empty_state_percent": {"Sc 3d": 79, "Ca 3d": 9, "Te 5p": 6, "the rest": 6}}, "structure": {"cell": {"a": 4.175, "b": 13.711, "c": 14.478}, "sites": [["Ca", "4c", 0, 0.1149, 0.25], ["Sc", "8f", 0, 0.3661, 0.0684], ["Te", "4a", 0, 0, 0], ["Te", "4c", 0, 0.4472, 0.25], ["Te", "8f", 0, 0.2727, 0.6149]], "relaxed_in": "r²SCAN+rVV10", "starting_structure": "a calculated one from the Alexandria database"}, "ground_state": {"method": "r²SCAN+rVV10", "program": "our DFT code", "energy_above_hull_meV_per_atom": 41, "magnetic_order": "none"}, "notes_on_the_results": {"notes": ["Part of Sc 3d lies far down, among the s bands, which pull its lower mark down to −7.2 eV, so that isn't given as a value.", "The remaining notes are on the crystal's structure and ground state.", "Another structure of this formula, one built by analogy in space group Pnma, lies 16 meV per atom below the crystal.", "In r²SCAN+rVV10, a gap as narrow as this crystal's is often half the real one, or less."]}, "run_times": {"this_property": ["Our DFT code, r²SCAN+rVV10 single point with density of states, 2 runs (14 atoms, 192 k-points, 784-point k-mesh for the density of states): 56 to 59 s each on 16 vCPUs (AMD EPYC).", "Of these, the runs added for the analysis of the shells (methods run: r²SCAN+rVV10) used 15 vCPU-minutes.", "Of these, the runs added for the analysis of the band edges (methods run: r²SCAN+rVV10) used 16 vCPU-minutes.", "A calculation may also rest on runs that weren't added for it."]}}